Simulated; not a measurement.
{"formula": "La2PdPtSn4", "space_group": "Amm2", "property": "orbital make-up of the electronic states", "method": {"name": "r²SCAN, with Löwdin's projections of the states", "program": "our DFT code", "known_error": "In our tests on 61 crystals, our DFT code and VASP agreed within 0.05 eV on a centre and 1 point on a share nine times in ten, but another choice of orbitals often changes a share by 10 to 60% of itself, and typically moves a centre by 0.1 eV, or by 0.3 for an early metal's d and 0.7 for a metal's p."}, "notes": ["Our DFT code projects the states on free atoms' orbitals, made orthogonal by Löwdin's method, and our own script averages over energy, so counts and shares are approximate.", "A shell's centre is the mean energy of the middle 80% of its filled states, over all its element's atoms, and its marks are the means around their 10% and 90% points. Its count includes its share of the bonds, so a formally empty shell has one too.", "Energies are from the Fermi level, and states are counted down to −12 eV, or −17 for La 5d, Sn 5s and Sn 5p. A shell may have gaps between its marks, so its centre is a mean and needn't be a level. Weight in a distant band can pull a mark far out, and the centre too.", "Densities of states are of both spins, and are converged to about 5%, except beside narrow peaks and in dips. Those at the Fermi level are averaged over about 0.1 eV, so beside a steep edge they take in its tail.", "The rest of the states lies in shells that aren't named, such as most elements' outer s, or in no orbital, as between the atoms. Most metals' empty p shells aren't projected on, so their neighbours' counts and shares take in part of that weight.", "The d shell of La is wide enough to take in part of the neighbours' states, so its weight in the filled states and at the Fermi level can be too high.", "The f shell of La is empty in the free atom, so its count is mixed in from other states, and its weight in the filled states and at the Fermi level depends much on the projection.", "These states are calculated without spin–orbit coupling, which would split Pt 5d and Sn 5p."], "values": {"filled_shells": {"La 5d": {"electrons_per_atom": 2.1, "centre_eV": -2.23, "lower_mark_eV": -7.0, "upper_mark_eV": -0.4}, "La 4f": {"electrons_per_atom": 0.2, "centre_eV": -1.55, "lower_mark_eV": -4.8, "upper_mark_eV": -0.2}, "Pd 4d": {"electrons_per_atom": 9.3, "centre_eV": -3.66, "lower_mark_eV": -4.9, "upper_mark_eV": -2.2}, "Pt 5d": {"electrons_per_atom": 9.0, "centre_eV": -3.76, "lower_mark_eV": -5.3, "upper_mark_eV": -2.1}, "Sn 5s": {"electrons_per_atom": 1.4, "centre_eV": -7.84, "lower_mark_eV": -9.8, "upper_mark_eV": -2.9}, "Sn 5p": {"electrons_per_atom": 2.7, "centre_eV": -3.05, "lower_mark_eV": -6.6, "upper_mark_eV": -0.8}}, "states_at_the_fermi_level_per_eV_per_atom": 0.42, "mean_states_per_eV_per_atom_in_ranges_from_the_fermi_level": {"−1.5 to 0 eV": 0.53, "−0.3 to 0 eV": 0.42, "0 to 0.3 eV": 0.37, "0 to 1.5 eV": 0.59}, "shares_at_the_fermi_level_percent": {"La 5d": 35, "Sn 5p": 33, "Pd 4d": 7, "Sn 5s": 7, "Pt 5d": 6, "La 4f": 6, "the rest": 6}, "states_at_the_fermi_level_per_eV_per_atom_of_its_element": {"La 5d": 0.58, "La 4f": 0.1, "Pd 4d": 0.25, "Pt 5d": 0.21, "Sn 5s": 0.057, "Sn 5p": 0.27}}, "structure": {"cell": {"a": 4.66, "b": 4.559, "c": 19.114}, "sites": [["La", "2a", 0, 0, 0], ["La", "2b", 0.5, 0, 0.2173], ["Pd", "2a", 0, 0, 0.7865], ["Pt", "2b", 0.5, 0, 0.4315], ["Sn", "2a", 0, 0, 0.3596], ["Sn", "2a", 0, 0, 0.6506], ["Sn", "2b", 0.5, 0, 0.5675], ["Sn", "2b", 0.5, 0, 0.8569]], "relaxed_in": "r²SCAN", "starting_structure": "a calculated one from the Open Quantum Materials Database"}, "ground_state": {"method": "r²SCAN", "program": "our DFT code", "energy_above_hull_meV_per_atom": 8, "magnetic_order": "none"}, "notes_on_the_results": {"notes": ["Within 1.5 eV of the Fermi level the density of states, per eV and atom and averaged over about 0.1 eV, is highest (1.84) at the upper end of that range. Within 1.5 eV of the Fermi level it is lowest (0.28) at +0.75 eV."]}, "run_times": {"this_property": ["Our DFT code, r²SCAN single point with density of states (8 atoms, 8×8×8 k-mesh, 3,150-point k-mesh for the density of states): 2.4 min on 16 vCPUs (Intel Xeon)."]}}